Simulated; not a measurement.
{"formula": "Na3Ca2SbS6", "space_group": "C2/m", "property": "refractive index and optical absorption", "method": {"name": "r²SCAN by independent particles, moved to HSE06's gap, without excitons, local fields, phonons or spin–orbit coupling", "program": "dft", "known_error": "In our tests on 54 crystals with direct gaps over 1.2 eV, it missed the refractive index measured below the gap by 3% on average, while Abbe numbers were about a quarter too high, and absorption near the edge was often only half the measured."}, "notes": ["The onsets share the error of HSE06's gap. In our tests on 150 semiconductors to which it gave 1 to 4 eV, HSE06 missed the measured gap by 0.3 eV on average, and was up to about 1 eV too narrow in ionic ones.", "The remaining notes are on the crystal's structure and ground state.", "The gap in r²SCAN is typically 20 to 30% too narrow, by our tests."], "structure": {"cell": {"a": 6.872, "b": 11.907, "c": 6.991, "beta": 109.26}, "sites": [["Na", "2a", 0, 0, 0], ["Na", "4g", 0, 0.3375, 0], ["Ca", "4h", 0, 0.1674, 0.5], ["Sb", "2d", 0, 0.5, 0.5], ["S", "4i", 0.2718, 0, 0.7191], ["S", "8j", 0.2267, 0.3486, 0.7266]], "relaxed_in": "r²SCAN", "starting_structure": "a calculated one from the Alexandria database"}, "values": {"refractive_index_at_long_wavelengths": 2.27, "electronic_permittivity": 5.15, "refractive_index_at_589_nm": 2.66, "refractive_index_at_589_nm_by_polarisation": {"at 37° from c": 2.48, "at 18° from a": 2.74, "along b": 2.75}, "birefringence_at_long_wavelengths": 0.076, "birefringence_at_589_nm": 0.267, "abbe_number": null, "onset_of_direct_absorption_at_1_per_μm_eV": 1.96, "onset_above_band_gap_eV": 0.06, "onset_of_direct_absorption_at_10_per_μm_eV": 2.34, "direct_absorption_at_589_nm_per_μm": 5.3, "efficiency_of_an_ideal_solar_cell_0.5_μm_thick_by_direct_absorption_percent": 22.8}, "ground_state": {"method": "r²SCAN", "program": "dft", "energy_above_hull_meV_per_atom": 20, "magnetic_order": "none"}, "notes_on_the_results": {"notes": ["Every transition is moved up by 0.59 eV, which makes the least direct gap 1.94 eV, as in HSE06. The band gap in HSE06 is 1.90 eV, and without phonons nothing is absorbed between the two.", "The transition across r²SCAN's least direct gap, at Γ, is allowed: its Kane energy 2|p|²/m is 1.39 eV, as a mean over polarisations. That is summed over the 2 transitions within about 0.03 eV of the lowest.", "The polarisations' onsets lie close together: their spread, from where one reaches 1 per μm to where all do, is 0.06 eV.", "Up to 9 eV, the mean ε₂, smoothed by 0.1 eV, has peaks of 2.5 at 3.0 eV, 14 at 5.8 eV and 6.6 at 7.7 eV.", "Light of 589 nm lies above the direct gap, so the index there is the real part of a complex one, which we haven't tested and which can change fast with the wavelength. The mean index doesn't rise from 656 nm to 486, where it is 2.54 and 2.36, so it has no Abbe number.", "Sunlight (AM1.5G) offers 16.9 mA/cm² above the band gap of 1.90 eV, of which a film 500 nm thick on a mirror, with no reflection at its front, absorbs 15.4. With only the radiative loss of a perfect absorber with that gap, a film's efficiency would be 22.8%."]}, "run_times": {"this_property": ["HSE06 single point with band energies (12 atoms, 4×4×4 k-mesh, bands at 4 k-points): 16 s on 16 vCPUs (AMD EPYC).", "r²SCAN single point with independent-particle optics (12 atoms, 4×4×4 k-mesh, 110 bands, k·p interpolation between the k-points): 62 s on 4 vCPUs (Intel Xeon).", "r²SCAN single point with independent-particle optics (12 atoms, 4×4×4 k-mesh, 1 k-point for the optics, 28 empty bands): 17 s on 4 vCPUs (Intel Xeon).", "Together these used 9.5 vCPU-minutes."]}}